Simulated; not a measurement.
{"formula": "Cd4Se3S", "space_group": "Pmn2_1", "property": "point defect", "of": {"defect": "F on Se's site", "site": ["Se", "4b", 0.2491, 0.3324, 0.1211]}, "method": {"name": "r²SCAN+rVV10 supercell at one k-point, searched from several starting structures in PBEsol, corrected for its size, and set against HSE06's band edges", "program": "VASP 6.6.1, with our DFT code for the band edges and the permittivity, and pydefect 0.10.1 for the correction", "known_error": "Twenty donors' levels were 0.15 eV from measured ones on average, but the seven deeper than 0.1 eV were 0.4 off and the worst 1.4; formation energies were 0.5 eV off for Schottky and Frenkel pairs, nearly all in halides, and a like calculation of neutral oxygen vacancies was 0.8 eV off."}, "notes": ["Charges from +1 to −1 were calculated, in a supercell of 48 atoms whose images lie 10.2 Å apart. There, at one mean-value k-point, away from Γ, VASP relaxed eleven defect structures with PBEsol, and then, with r²SCAN+rVV10, the best at each charge that the defect held. A relaxation stops, often at its first step in the second functional, once it is predicted to gain under 4 meV more in the first or 8 meV in the second, and that gain is counted. One that runs out of steps may have up to 50 meV left. The size correction (after Kumagai and Oba) uses a static permittivity of 9.2 to 9.8 by axis. Of two sites it is on the one that is lowest at a charge of +1, by 0.02 eV in PBEsol. Its other charges were started only there, and on another site its levels may differ.", "The remaining notes are on the crystal's structure and ground state.", "The gap in r²SCAN+rVV10 is typically 20 to 30% too narrow, by our tests."], "caution": "Some of these results are doubtful; see the notes after them.", "values": {"host_band_gap_eV": 1.72, "stable_charges": [1, -1], "further_charges_may_be_stable": true, "transition_levels": [{"charges": "+1/-1", "above_valence_band_eV": 1.69, "below_conduction_band_eV": 0.04}], "formation_energy_with_fermi_level_at_valence_band_top_eV": {"+1": -0.21, "-1": 3.17}, "formation_energy_with_fermi_level_in_mid_gap_eV": 0.66, "growth_for_these_energies": {"favours_the_defect": "most", "chemical_potentials_from_elements_at_0_K_eV": {"F": -3.79, "Se": -1.45}, "in_equilibrium_with": ["elemental Cd", "solid CdS from the Materials Project", "solid CdF₂ from the Materials Project"]}}, "structure": {"cell": {"a": 8.544, "b": 7.399, "c": 6.966}, "sites": [["Cd", "2a", 0, 0.1551, 0], ["Cd", "2a", 0, 0.83, 0.4846], ["Cd", "4b", 0.2437, 0.6707, 0.0009], ["Se", "2a", 0, 0.1633, 0.6203], ["Se", "4b", 0.2491, 0.3324, 0.1211], ["S", "2a", 0, 0.8316, 0.1202]], "relaxed_in": "r²SCAN+rVV10", "starting_structure": "a calculated one from the Alexandria database"}, "ground_state": {"method": "r²SCAN+rVV10", "program": "our DFT code", "energy_above_hull_meV_per_atom": 2, "magnetic_order": "none"}, "notes_on_the_results": {"notes": ["Aligned by the mean electrostatic potential, HSE06's valence-band top lies 0.29 eV below r²SCAN+rVV10's, and its conduction-band bottom 0.24 eV above r²SCAN+rVV10's, whose gap is 1.19 eV with the supercell's settings. Unless it is said below, a deep level stays put while those edges move, so its depth changes by that edge's shift.", "The level (+1/−1) takes more than one electron at once, but there the charge 0 lies 0.02 eV higher by a hydrogen-like estimate, so near that a negative U isn't shown.", "At a charge of +1, it has 3 Cd at 2.35 to 2.39 Å, where Se had 4 Cd at 2.64 Å (of which 1 Cd is now 3.66 Å away), and lies 0.5 Å off the site. At a charge of −1, it has 3 Cd at 2.23 to 2.55 Å, where Se had 4 Cd at 2.64 Å (of which 1 Cd is now 3.22 Å away), and lies 1.2 Å off the site, and 2 Cd atoms have moved 0.7 to 0.8 Å towards the defect's site.", "These energies put the crystal 2 meV per atom above its competing phases of other formulas, which is within the functional's error, so it is taken as level with them, which narrows the chemical potentials' range or fixes them.", "F₂ is taken as no richer than at 1000 K and 1 bar, and all else is at 0 K. With the Fermi level less than 0.21 eV above the valence-band top its energy is below zero, so it would form until it had pushed the Fermi level back.", "The level (+1/−1) lies inside r²SCAN's own conduction band, and would leave the gap if it moved with that edge to HSE06's. The level (+1/−1) lies so near the conduction-band bottom that the charge −1 may not be stable. Only the nearest neighbours are listed, so longer bonds may be left out."]}, "run_times": {"this_property": ["Our DFT code, r²SCAN single point, 2 runs (16 atoms): 14 s (24 k-points) and 53 s (96 k-points) on 4 vCPUs (AMD EPYC).", "Our DFT code, r²SCAN single point with band energies (16 atoms, 24 k-points, bands at 54 k-points): 22 s on 16 vCPUs (AMD EPYC).", "Our DFT code, r²SCAN single point with band energies, 2 runs (16 atoms, bands at 4 k-points): 22 s (24 k-points) and 43 s (54 k-points) on 4 vCPUs (AMD EPYC).", "Our DFT code, HSE06 single point (16 atoms, 36 k-points): 3.8 min on 16 vCPUs (AMD EPYC).", "Our DFT code, r²SCAN DFPT Γ-point phonons, permittivity and Born charges with their ground state (16 atoms, 54 k-points, 250-point k-mesh for the density and further k-points of its own for the field's response): 6.5 min on 16 vCPUs (AMD EPYC).", "pydefect, finite-size charge corrections, 16 runs: 1 to 3 s each on 4 vCPUs, summing to 32 s.", "Its runs, timed or not, include those on the perfect crystal, and any on an element, but not those behind its hull of competing phases."]}}